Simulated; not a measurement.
{"formula": "MgCoCl4·8H2O", "space_group": "P-1", "property": "relaxed structure and formation energy", "method": {"name": "r²SCAN+U+rVV10 (U = 2.3 eV on Co)", "program": "dft", "known_error": "On molecular and organic crystals with hydrogen in our tests, none with a Hubbard U, it put 14 formation energies 0.1 eV per atom below their measured enthalpies, and made volumes 5% too small, on average. Its competing phases and elements may have used any of our builds. Put on one zero, their energies agreed within 0.13 meV per atom in nine of ten, but about one magnetic run in fifty ended in another state."}, "notes": ["The hull is built from a list of measured and predicted phases of these elements, in the same method. Most of those were relaxed by a learned potential and then loosely by DFT, which in a few left the potential's cell as it was.", "The energies of the metals with a U, and of O₂, F₂ and Cl₂, each have a shift that is fitted to measured formation enthalpies.", "The formation energy leaves out zero-point energy, which matters with so much hydrogen.", "A label such as O1 counts that element's sites, in the structure's order.", "Our list of phases has no other structure of this formula, so none was compared.", "Its gap is called direct or indirect in the zone of the magnetic cell, which is twice as large as the crystal's primitive cell and folds its bands.", "In our tests on oxides, the gap in r²SCAN with a U missed measured ones by 0.5 eV on average, and was about as often too wide as too narrow.", "r²SCAN+U+rVV10 can choose the wrong magnetic order, or give one to a crystal that really has none."], "caution": "Some of these results are doubtful; see the notes after them.", "values": {"formation_energy_eV_per_atom": -1.229, "energy_above_hull_meV_per_atom": 0, "band_gap_eV": 3.75, "gap_is_direct": true, "least_direct_gap_eV": 3.75, "density_g_per_cm3": 2.0, "volume_Å3_per_atom": 10.2, "magnetic_order": "antiferromagnetic", "kind_of_order_is_decided_in_this_method": true, "net_moment_μB_per_formula_unit": 0.0, "dimensions_of_bonding": 0, "is_polar": false, "nearest_neighbours_Å": {"O–H": 0.97, "Co–O": 2.04, "Mg–O": 2.05, "H–Cl": 2.14}, "neighbours": {"Mg": "6 O (2 at 2.05, 2 at 2.06 and 2 at 2.08 Å) [MgO₆ octahedron]", "Co": "2 O at 2.04 Å (180° apart) and 4 Cl (2 at 2.46 and 2 at 2.47 Å) [CoO₂Cl₄ octahedron]", "O1, O2 and O4": "2 H at 0.97 to 0.98 Å (107 to 108° apart) and 1 Mg at 2.05 to 2.08 Å", "O3": "2 H at 0.98 Å (106° apart) and 1 Co at 2.04 Å", "H1, H3, H5 and H8": "1 O at 0.97 Å, facing 1 Cl at 2.30 to 2.38 Å (O–H···Cl 152 to 159°)", "H2, H4, H6 and H7": "1 O at 0.97 to 0.98 Å, facing 1 Cl at 2.14 to 2.24 Å (O–H···Cl 167 to 173°)", "Cl1": "2 H at 2.14 Å (bonded to other atoms) and 1 Co at 2.47 Å", "Cl2": "1 H at 2.16 Å (bonded to another atom) and 1 Co at 2.46 Å"}, "lowest_mixture_of_other_formulas": [{"formula": "CoCl2·4H2O", "space_group": "P2_1/c", "share_of_atoms": 0.5, "formation_energy_eV_per_atom": -1.101, "structure_is_from": "the Materials Project"}, {"formula": "MgCl2·4H2O", "space_group": "Pbcn", "share_of_atoms": 0.5, "formation_energy_eV_per_atom": -1.353, "structure_is_from": "the Materials Project"}], "energy_above_that_mixture_meV_per_atom": -2}, "measured": ["The calculation began from the structure of COD 1532226 (Waizumi et al., Journal of Solid State Chemistry 174, 182, 2003).", "Measured: volume 10.84 Å³/atom (diffraction)."], "structure": {"cell": {"a": 5.975, "b": 6.265, "c": 8.345, "alpha": 80.91, "beta": 89.91, "gamma": 82.74}, "sites": [["Mg", "1a", 0, 0, 0], ["Co", "1h", 0.5, 0.5, 0.5], ["O", "2i", 0.0989, 0.6793, 0.0967], ["O", "2i", 0.1719, 0.9416, 0.7947], ["O", "2i", 0.2425, 0.7442, 0.4354], ["O", "2i", 0.2904, 0.0951, 0.0883], ["H", "2i", -0.0145, 0.5963, 0.1506], ["H", "2i", 0.0946, 0.7312, 0.4839], ["H", "2i", 0.2386, 0.6375, 0.1598], ["H", "2i", 0.2463, 0.7958, 0.7855], ["H", "2i", 0.2232, 0.0438, 0.707], ["H", "2i", 0.2685, 0.8954, 0.4331], ["H", "2i", 0.2829, 0.1612, 0.1866], ["H", "2i", 0.3708, 0.1869, 0.0093], ["Cl", "2i", 0.2482, 0.2373, 0.4401], ["Cl", "2i", 0.378, 0.4591, 0.7834]], "relaxed_in": "r²SCAN+U+rVV10 (U = 2.3 eV on Co)", "before_relaxation": {"source": "a measured one from the Crystallography Open Database", "space_group": "P-1", "cell": {"a": 6.098, "b": 6.308, "c": 8.579, "alpha": 81.99, "beta": 88.4, "gamma": 84.61}, "sites": [["Mg", "1a", 0, 0, 0], ["Co", "1h", 0.5, 0.5, 0.5], ["O", "2i", 0.0959, 0.6951, 0.1108], ["O", "2i", 0.194, 0.9399, 0.8081], ["O", "2i", 0.2527, 0.739, 0.4465], ["O", "2i", 0.2641, 0.1248, 0.0906], ["H", "2i", 0.004, 0.621, 0.151], ["H", "2i", 0.136, 0.714, 0.458], ["H", "2i", 0.22, 0.694, 0.125], ["H", "2i", 0.223, 0.806, 0.8], ["H", "2i", 0.241, 0.058, 0.738], ["H", "2i", 0.27, 0.863, 0.455], ["H", "2i", 0.274, 0.182, 0.172], ["H", "2i", 0.35, 0.209, 0.028], ["Cl", "2i", 0.2446, 0.2346, 0.4507], ["Cl", "2i", 0.3883, 0.462, 0.7816]]}}, "notes_on_the_results": {"notes": ["DFT reaches this structure both by itself and after a learned potential has taken the relaxation's first steps. No distortion of lower symmetry was looked for, except any that an order of spins or orbitals brings, so the crystal may be unstable against one.", "Its volume ends 6% smaller than in the measured structure from which it began. The calculation leaves out thermal and zero-point expansion.", "The strongest bonds, judged by their lengths, form separate MgO₆H₁₂ and CoO₂H₄Cl₄ groups, and the shortest contact between those is H–Cl at 2.14 Å. That joins two of one kind of part, and not parts of different kinds. Between atoms other than H it is O–O at 3.06 Å.", "The formation energy is relative to hcp Mg, Co's fitted energy, O₂'s fitted energy, H₂ molecules and Cl₂'s fitted energy.", "Occupations of the d shells' natural orbitals, out of 1 for each spin, with U = 2.3 eV on Co: Co, majority 1.00 × 4, 0.99 and minority 0.99 × 2, 0.13, 0.11, 0.04.", "The electrons with a U may settle in several states, and this is the lowest that a search found in this cell."]}, "run_times": {"relaxation_and_ground_state": ["The learned potential PET-OMat, first guess at the structure, which DFT may not use (30 atoms): 14 s on 4 vCPUs (AMD EPYC).", "r²SCAN+U+rVV10 single point, 21 runs: from 8 s (30 atoms, 36 k-points, light settings) to 27 s (30 atoms, 40 k-points, spin-polarised, light settings) on 16 vCPUs, summing to 6.3 min.", "r²SCAN+U+rVV10 search for the lowest filling of the orbitals, 2 runs (30 atoms, 8 k-points, spin-polarised, light settings): 2.2 to 2.5 min each on 4 vCPUs (Intel Xeon).", "r²SCAN+U+rVV10 search for the lowest filling of the orbitals, 2 runs (spin-polarised, light settings): 46 s (60 atoms, 8 k-points) and 2.7 min (30 atoms, 12 k-points) on 16 vCPUs (Intel Xeon).", "r²SCAN+U+rVV10 relaxation, 7 runs (spin-polarised): from 20 s (30 atoms, 36 k-points, 2 steps) to 90 s (30 atoms, 150 k-points, 2 steps) on 16 vCPUs, summing to 7.0 min.", "r²SCAN+U+rVV10 single point with band energies, 2 runs (60 atoms, 75 k-points, spin-polarised): 70 s (bands at 98 k-points) and 2.7 min (bands at 56 k-points) on 16 vCPUs.", "Together these used 5.8 vCPU-hours."]}}